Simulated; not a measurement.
{"step": "HI* → H* + I*", "face": "CoSi(100)", "about": "Part of a network of reactions for the thermal atomic layer deposition of CoSi on itself. The slab was cut from the crystal at rev-vdW-DF2's lattice (a = 4.419 Å), and is 7.5 Å thick, with its lowest 50% of atoms held and Co and Si outermost. In rev-vdW-DF2 it had the lowest surface energy, by only 1 to 3%, of 29 endings of 6 low-index faces that aren't polar, each in its smallest cell, at chemical potentials midway between those of the film's equilibria with its two neighbouring solids. In rev-vdW-DF2's tests of this slab with Cl, CO and an adatom, a finer k-mesh than the energies' moved an energy of adsorption by up to 0.008 eV (0.5%), a wider cell (where the site was the same) by 0.005 eV (0.3%), and more held layers by 0.01 eV (0.7%), where the percentages are of those energies' mean size. The clean slab has no moment in rev-vdW-DF2, but r²SCAN+rVV10 has a magnetic state that is 20 meV an atom lower, which isn't used.", "method": "Plane-wave PAW DFT in our DFT code. rev-vdW-DF2 made the structures and vibrations, from starts that learned potentials proposed, and r²SCAN+rVV10, optB88-vdW and RPBE are single points on those structures. optB88-vdW is close kin to rev-vdW-DF2, so their agreement shows little, and RPBE has no dispersion, so it binds large fragments too weakly. A star marks what is adsorbed. Each fragment is alone in its cell on a clean face, where a film that grows is crowded and rough. Energies are electronic, with no zero-point energy unless they say so. The slab is Co48Si48, with its lowest 48 atoms held, in a cell of 1.17 nm² by 22.5 Å, with a dipole correction. Its k-mesh is 2×2 shifted for structures and 3×3 for energies, which are extrapolated from a Gaussian smearing of 0.2 eV. Each energy had a search for lower electronic states. rev-vdW-DF2's also tested for a magnet, and the other methods have spin only where it found one. Wavenumbers are with the slab held still, so by the reduced mass the stretch of a bond to one of its atoms is too low, by up to about half where that atom is much the lighter. Reactants and products are each at their lowest found, and apart, from runs that aren't among those timed here. Free molecules and solids were relaxed in rev-vdW-DF2 too, in cells and meshes of their own, and each method has one cutoff for them and the slab. Atoms count as bonded within 1.22 times the sum of their covalent radii plus 0.1 Å, and hollows of different stacking aren't told apart.", "search": "The learned potential PET-MAD began 18 scans and 40 guesses with the bonds half made, and refined the lowest, which it also tried at 24 other places. Another learned potential climbed from 32 copies of the lowest tops. DFT tried 3 of the lowest paths, and a lower one may exist. Moves between sites and conformers are taken to be faster than the step. One calculator jumped between all these structures, which is the likely cause of any warning on its trajectory's energy.", "known_errors": ["Against 15 barriers of small molecules on Ru, Rh, Ir and NiAl, derived from measurements (three are those of functionals that match molecular beams, one of them RPBE), the mean absolute error was 0.41 eV (46% of the mean size) in rev-vdW-DF2, 0.50 (55%) in r²SCAN+rVV10, 0.35 (39%) in optB88-vdW and 0.16 (18%) in RPBE. On average rev-vdW-DF2 put the 7 from the gas 0.56 eV (77%) too low, the 5 splittings on the surface 0.29 eV (31%) too low and the 3 recombinations 0.28 eV (22%) too high. In rev-vdW-DF2, 29 differences between them of over 0.2 eV (0.87 on average) were 58% off, and 86% had the right sign. So rev-vdW-DF2 missed our pass mark (0.2 eV and 25%, with differences under 50% off and 85% right in sign). RPBE met it. Trends between faces are barely tested. No measured case had a halogen, a precursor or a large ligand, or was on Mo or a silicide.", "A random 162 steps were searched again on PET-MAD alone, about three times as hard and from another seed. In rev-vdW-DF2 its top was over 0.1 eV lower (about 14% of a typical barrier) in 24, and that much higher in 11. Only 10 of the lower ones were converged saddles that lead to the products, and those were at most 0.5 eV lower.", "As a test of the program alone, VASP made r²SCAN+rVV10 single points on the same structures for 1099 steps of smaller fragments without spin. Its barriers differed from our DFT code's by a mean 0.004 eV (0.6% of their mean size), and by at most 0.03."], "outcome": "The top is a saddle that was converged on DFT's forces, with a negative curvature along its mode. DFT relaxations from its two sides gave the structures before and after it. Those could stop at 0.05 eV/Å, so either may be a shelf and no true minimum. The saddle's mode hardly changes the reacting I–H distance, so it's mainly another motion, such as a turn, a slide or an approach to the slab.", "top_above_the_reactants_eV": {"rev-vdW-DF2": 0.05, "r²SCAN+rVV10": 0.09, "optB88-vdW": 0.06, "RPBE": 0.1, "range": "0.05 eV, of values near zero (0.04 eV without RPBE)"}, "top_above_the_free_molecule_eV": {"rev-vdW-DF2": -0.72, "r²SCAN+rVV10": -0.77, "optB88-vdW": -0.71, "RPBE": -0.15, "range": "0.62 eV, 106% of their mean size (0.06 eV without RPBE)", "signs": "agree"}, "reaction_energy_eV": {"rev-vdW-DF2": -1.03, "r²SCAN+rVV10": -1.12, "optB88-vdW": -1.04, "RPBE": -1.01, "range": "0.11 eV, 10% of their mean size (0.09 eV without RPBE)", "signs": "agree"}, "rates": {"about": "By transition-state theory, at kT/h over the highest in free energy of the top and the two sides, with no tunnelling, diffusion or count of equivalent paths. Where two fragments meet, a constant is per site, and is to be multiplied by both coverages. The adsorbate's atoms vibrate harmonically on a rigid slab, with imaginary modes and those under 50 cm⁻¹ raised to that, which understates the entropy of what is loosely bound.", "°C": [200, 300, 400], "forward": {"rev-vdW-DF2_zero_point_change_to_the_top_eV": -0.03, "rev-vdW-DF2_prefactor_over_the_top_at_300_°C_per_s": "9.9e+11", "log10_rate_constant_per_s": {"rev-vdW-DF2": [11.8, 11.8, 11.8], "r²SCAN+rVV10": [11.4, 11.5, 11.6], "optB88-vdW": [11.7, 11.7, 11.8], "RPBE": [11.2, 11.4, 11.5], "range": [0.6, 0.4, 0.3], "range_without_RPBE": [0.4, 0.3, 0.2]}}, "backward": {"rev-vdW-DF2_zero_point_change_to_the_top_eV": -0.04, "rev-vdW-DF2_prefactor_over_the_top_at_300_°C_per_s": "3.4e+12", "log10_rate_constant_per_s": {"rev-vdW-DF2": [1.4, 3.4, 4.8], "r²SCAN+rVV10": [0.1, 2.3, 3.8], "optB88-vdW": [1.3, 3.3, 4.7], "RPBE": [1.1, 3.1, 4.5], "range": [1.3, 1.1, 1.0], "range_without_RPBE": [1.3, 1.1, 1.0]}}, "from_the_gas": {"about": "Of an ideal gas that is trapped at every collision, and then either leaves or takes this step, on 15 sites a nm².", "collisions_per_site_and_s_at_10_Pa": [7100.0, 6500.0, 6000.0], "log10_chance_per_collision": {"rev-vdW-DF2": [0.0, 0.0, 0.0], "r²SCAN+rVV10": [0.0, 0.0, 0.0], "optB88-vdW": [0.0, 0.0, 0.0], "RPBE": [-1.4, -1.6, -1.7], "range": [1.4, 1.6, 1.7], "range_without_RPBE": [0.0, 0.0, 0.0]}}}, "in_rev-vdW-DF2": {"apart": {"HI*": "I to 1 Co", "H*": "H to 1 Co and 1 Si", "I*": "I to 1 Co and 1 Si"}, "along_the_path": {"before": {"eV_against_the_top_on_the_structures_mesh": 0.0, "parting_I1–H2_Å": 1.67, "bonded": "I to 1 Co"}, "top": {"eV_against_the_top_on_the_structures_mesh": 0.0, "parting_I1–H2_Å": 1.72, "bonded": "I to 1 Co"}, "after": {"eV_against_the_top_on_the_structures_mesh": -1.05, "parting_I1–H2_Å": 4.67, "bonded": "I to 1 Co and 1 Si; H to 1 Co and 1 Si"}}, "at_the_top": {"bonds_to_the_slab_Å": {"I1–Co(s)": [2.61]}, "own_bonds_Å": {"I1–H2": 1.72}, "bader_charge_e": 0.02, "bader_charges_e": {"I1": 0.06, "H2": -0.04}, "work_function_eV": {"clean": 4.79, "with_it": 4.6}, "d_band_centre_of_the_bonded_atoms_when_clean_eV": -1.05, "largest_move_of_a_slab_atom_Å": 0.11, "wavenumbers_cm-1": "17i 39 88 255 480 1433", "structure_Å": "I1 0.00 0.00 2.49; H2 1.11 1.19 1.92; Co(s) -0.63 -0.64 0.03"}}, "notes": ["No barrier was sought between the gas and its adsorbed state."], "run_times": ["a search for a fragment's poses with the learned potential PET-MAD (98 atoms): 276 s on 16 vCPUs (AMD EPYC).", "a search for a step's saddles with the learned potential PET-MAD (98 atoms): 984 s on 16 vCPUs (AMD EPYC).", "rev-vdW-DF2 search for a saddle and its ends in our DFT code, with the learned potential PET-MAD choosing the steps, 2 runs (98 atoms): 716 to 812 s each on 16 vCPUs (AMD EPYC).", "rev-vdW-DF2 relaxation of a slab in our DFT code (96 atoms): 26 s on 16 vCPUs (AMD EPYC).", "rev-vdW-DF2 single point on a slab in our DFT code, with a search for lower electronic states, 3 runs (96 to 98 atoms): 20 to 1,311 s each on 16 vCPUs (AMD EPYC, Intel Xeon).", "r²SCAN+rVV10 single point on a slab in our DFT code, with a search for lower electronic states, 2 runs (96 to 98 atoms): 140 to 256 s each on 16 vCPUs (AMD EPYC).", "optB88-vdW single point on a slab in our DFT code, with a search for lower electronic states, 2 runs (96 to 98 atoms): 38 to 75 s each on 16 vCPUs (AMD EPYC).", "RPBE single point on a slab in our DFT code, with a search for lower electronic states, 2 runs (96 to 98 atoms): 33 to 48 s each on 16 vCPUs (AMD EPYC).", "searches for saddles and their ends with a learned potential, and not DFT (98 atoms): 15 s on one shared H100.", "rev-vdW-DF2 force constants of an adsorbate by finite differences in our DFT code (98 atoms): 152 s on 16 vCPUs (AMD EPYC)."]}